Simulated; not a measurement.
{"formula": "PdTiO4", "space_group": "I4_1md", "property": "point defect", "of": {"defect": "interstitial H"}, "method": {"name": "DD-RSH-CAM supercell at one k-point, with the atoms held where r²SCAN left them after a search in PBEsol, and corrected for its size", "program": "VASP 6.6.1, with our DFT code for the band gap and the permittivities, and pydefect 0.10.1 for the correction", "known_error": "Hydrogen's levels were 0.13 eV from measured ones on average in eight semiconductors."}, "notes": ["Charges from +1 to −1 were calculated, in a supercell of 96 atoms whose images lie 11.0 Å apart. There, at one mean-value k-point, away from Γ, VASP relaxed twelve defect structures with PBEsol, and then, with r²SCAN, the best at each charge that the defect held. A relaxation stops, often at its first step in the second functional, once it is predicted to gain under 4 meV more in the first or 8 meV in the second, and that gain is counted. One that runs out of steps may have up to 50 meV left. The size correction (after Kumagai and Oba) uses a static permittivity of 30 to 51 by axis.", "Only its likeliest places were calculated, so a lower one may have been missed. Only the nearest neighbours are listed, so longer bonds may be left out."], "caution": "Some of these results are doubtful; see the notes after them.", "values": {"host_band_gap_eV": 2.58, "stable_charges": [1, 0], "further_charges_may_be_stable": true, "transition_levels": [{"charges": "+1/0", "above_valence_band_eV": null, "below_conduction_band_eV": null}]}, "structure": {"cell": {"a": 6.477, "c": 6.044}, "sites": [["Pd", "4a", 0, 0, 0], ["Ti", "4a", 0, 0, 0.4919], ["O", "8b", 0, 0.305, 0.5038], ["O", "8b", 0, 0.306, 0.99]], "relaxed_in": "r²SCAN", "starting_structure": "a calculated one from the Alexandria database"}, "ground_state": {"method": "r²SCAN", "program": "our DFT code", "energy_above_hull_meV_per_atom": 27, "magnetic_order": "none"}, "notes_on_the_results": {"notes": ["VASP then ran DD-RSH-CAM on two of the defect's structures and on the perfect cell, with the atoms held. Those are the states that were stable in r²SCAN or might become so, and the hybrid hasn't tested any other charge. The valence-band top is the perfect cell's highest level, moved by r²SCAN's step from its k-point to the true top, and the gap of 2.6 eV is DD-RSH-CAM's by our DFT code. DD-RSH-CAM's share of exact exchange falls from 100% at short range to 10% at long range, which is the inverse of the crystal's electronic permittivity, and is half way between at 0.3 Å. Where a band edge is made of d levels whose shell isn't full, DD-RSH-CAM's gap can be far too wide: by 1 to 3 eV in the monoxides from MnO to NiO (Liu et al., 2020, J. Phys.: Condens. Matter 32, 015502). In our tests it is 0.7 eV too wide in TiO₂, whose shell is empty, and in LiCoO₂, whose cobalt has no moment, it is 6.5 eV where HSE06 gives 4.2.", "As the Fermi level rises through the gap, the defect's charge goes from +1 to 0. (+1/0) isn't settled: at a charge of 0, not every starting structure settled in the search for a distortion that traps its electron. It isn't known whether the defect can turn negative.", "Counting from the valence-band top, the study from r²SCAN's energies, in HSE06's gap of 2.2 eV, has (+1/0) not settled.", "At a charge of +1, it has 1 O at 1.01 Å.", "In DD-RSH-CAM some of the charge is in a band at a charge of 0, so that state is left out.", "These further numbers aren't settled. A state at a charge of 0 isn't counted, since some of the charge is in a band. If it is counted, then by DD-RSH-CAM's own states, at +1 and 0, (+1/0) lies 0.26 eV below the conduction-band bottom. The energy of so spread an electron depends on the cell. At its one k-point, the perfect crystal's lowest empty level lies 0.00 eV above the conduction-band bottom, and the electron gains up to 0.18 eV by exchange with itself.", "The remaining notes are on the crystal's structure and ground state.", "In our tests on compounds of Rh, Ir, Pd, Pt or Au with oxygen or a halogen, so narrow a gap in r²SCAN was typically 45 to 65% narrower than HSE06's, which may itself be too wide."]}, "run_times": {"this_property": ["Our DFT code, r²SCAN DFPT permittivity and Born charges with their ground state (12 atoms, 192 k-points, further k-points of its own for the field's response): 28 s on 16 vCPUs (Intel Xeon).", "Our DFT code, RPA@r²SCAN dielectric matrix at one q-point with its ground state (12 atoms, 4 k-points, 1,138 empty bands, 150 eV screening cutoff): 31 s on 16 vCPUs (Intel Xeon).", "Our DFT code, DD-RSH-CAM single point (12 atoms, 5×5×5 k-mesh): 35 s on 16 vCPUs (Intel Xeon).", "Our DFT code, DD-RSH-CAM's screened stand-in single point with band energies (12 atoms, 5×5×5 k-mesh, bands at 5 k-points): 69 s on 16 vCPUs (Intel Xeon).", "Our DFT code, r²SCAN single point (12 atoms, 72 k-points): 9 s on 4 vCPUs (Intel Xeon).", "Our DFT code, HSE06 single point with band energies (12 atoms, 5×5×5 k-mesh, bands at 5 k-points): 54 s on 16 vCPUs (Intel Xeon).", "Our DFT code, r²SCAN single point with band energies (12 atoms, 192 k-points, bands at 4 k-points): 11 s on 4 vCPUs (Intel Xeon).", "Our DFT code, r²SCAN DFPT Γ-point phonons, permittivity and Born charges with their ground state (12 atoms, 192 k-points, further k-points of its own for the field's response): 56 s on 16 vCPUs (Intel Xeon).", "pydefect, finite-size charge corrections, 13 runs: 2 s each on 4 vCPUs, summing to 26 s.", "Its runs, timed or not, include those on the perfect crystal, and the semilocal search for the defect's structures."]}}